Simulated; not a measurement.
{"formula": "GeOSe", "space_group": "P2_1/c", "property": "lattice thermal conductivity", "of": {"temperature_K": 600}, "method": {"name": "the phonons' Boltzmann equation with three-phonon, four-phonon and isotope scattering, and wave-like tunnelling between branches, on forces from r²SCAN+rVV10", "program": "The DFT code, phono3py 4.13 and FourPhonon 1.3, with our own scripts for the force constants", "known_error": "In our tests near 300 K, some in PBEsol, crystals that were too anharmonic for this method or had imaginary modes came out at 0.3 to 4 times the measured value."}, "notes": ["The crystal is taken as perfectly ordered, and any mixing of its elements on one kind of site, as in a solid solution, would usually lower the conductivity, and greatly if their masses differ widely.", "Wavevectors q are in the reciprocal axes of the conventional cell.", "The remaining notes are on the crystal's structure and ground state.", "The gap in r²SCAN+rVV10 is typically 20 to 30% too narrow, by our tests."], "caution": "Some of these results are doubtful; see the notes after them.", "structure": {"cell": {"a": 7.52, "b": 4.986, "c": 7.128, "beta": 102.85}, "sites": [["Ge", "4e", 0.139, 0.1841, 0.2831], ["O", "4e", 0.0664, 0.6471, 0.7185], ["Se", "4e", 0.3357, 0.1806, 0.5893]], "relaxed_in": "r²SCAN+rVV10", "starting_structure": "a calculated one from the Alexandria database"}, "values": {"conductivity_W_per_m_K": null}, "ground_state": {"method": "r²SCAN+rVV10", "program": "dft", "energy_above_hull_meV_per_atom": 104, "magnetic_order": "none"}, "notes_on_the_results": {"notes": ["The conductivity isn't settled, since the calculation gives its phonons a mean width of 10.3% of their frequencies, which is too wide for the method, whose limit is 8%. That width may be the method's error, since the crystal has stiff bonds, with phonons up to 923 cm⁻¹, and where such bonds swing, as in a molecular ion, this method can overstate four-phonon scattering. Without four-phonon scattering, whose calculated rates are unsure once they are so high, the mean width would be 3.8%. The fitted force constants give no imaginary phonon.", "Much of the heat would pass by tunnelling between modes, which this method overestimates in a crystal of weakly bound layers, chains or molecules. The solution itself came to 0.77 W/(m K), as a mean over directions. That and the figures below may be far off, and count as no values. In our tests, crystals that were too anharmonic mostly came out at 0.4 to 0.9 times their measured conductivities, but CuI at 4 times. The force constants were fitted to the forces in 118 randomly displaced supercells, with Born charges found by perturbation theory with r²SCAN.", "By direction, the solution came to 0.36 W/(m K) along a, 0.87 along b and 1.11 along c, and its principal values are 0.33, 0.87 and 1.11. The lowest lies 1° from the normal to b and c. The lowest isn't settled, since much of it is tunnelling between modes, which this method overestimates across weakly bound layers or chains.", "The heat capacity is 1.80 MJ/(m³ K). In displacements as large as classical thermal motion's, the cubic forces are 23% of the harmonic ones. The strongest bonds set that figure, which says little of a loosely held atom. Over all the modes, most of which carry little heat, the phonons' widths are on average 10.3% of their frequencies, and would be 3.8% without four-phonon scattering. Four-phonon collisions make 54% of the scattering of those that carry the heat.", "Half of the heat is carried by phonons below 77 cm⁻¹, and nine tenths below 277, in a spectrum that reaches 923 and whose widest gap runs from 540 to 790. Half is carried by free paths of over 1.8 nm, in modes that hold 5.4% of the heat capacity. Half is carried by phonons that are faster than 1.8 km/s, and half by those that live longer than 0.99 ps. These medians follow whichever modes still carry the heat, so more scattering can raise them.", "By frequency, in steps of 50 cm⁻¹ from zero, the shares of the heat are 31, 30, 13, 9, 5, 3, 2, 0, 0 and 2%, with 5% above 500. By branch, counted from the lowest at each wavevector, the first 6 carry 14, 11, 5, 1, 9 and 6%, and the other 30 together 54%.", "These are the 8 modes with the largest shares of the heat on this mesh of 693 wavevectors, each with its number of equivalent wavevectors, its frequency, speed and lifetime, and their joint share: branch 2 at q = (0, 0, 1/9), ×2, 12 cm⁻¹, 2.3 km/s, 22 ps, 1.6%; branch 1 at q = (0, 1/11, 1/9), ×4, 16 cm⁻¹, 1.9 km/s, 10 ps, 1.1%; branch 2 at q = (1/7, 0, 0), ×2, 13 cm⁻¹, 2.7 km/s, 7.2 ps, 1.0%; branch 3 at q = (1/7, 0, 0), ×2, 14 cm⁻¹, 2.8 km/s, 6.0 ps, 0.8%; branch 2 at q = (1/7, 1/11, 0), ×4, 16 cm⁻¹, 1.7 km/s, 8.9 ps, 0.8%; branch 3 at q = (1/7, 1/11, 0), ×4, 24 cm⁻¹, 2.5 km/s, 4.0 ps, 0.8%; branch 1 at q = (0, 0, 1/9), ×2, 8 cm⁻¹, 1.5 km/s, 22 ps, 0.7%; branch 2 at q = (0, 1/11, 0), ×2, 11 cm⁻¹, 1.8 km/s, 13 ps, 0.7%. The modes nearest Γ also stand for the longer waves that the mesh misses, so their shares, and those of the lowest frequencies, depend on the mesh. The four-phonon rates are sampled at random, so the lifetime and share of a mode that is scattered mostly that way can be far off.", "It would be 114% higher without four-phonon scattering, the same with one isotope of each element, and the same by relaxation times, which treat every collision as resisting the flow. The rise without four-phonon scattering is more than those collisions' share suggests, partly since it rests on modes with little other scattering, which are sampled coarsely. Tunnelling between modes gives 33% of it, or 0.25 W/(m K), which is left out of the shares of the heat above. Our own correction for the longest sound waves, which phono3py's mesh samples poorly, gives 4% of the conductivity. In grains of 100 nm, whose walls scatter every phonon, it is 0.75 W/(m K), or 97% as much. That includes 0.25 W/(m K) of tunnelling, which was calculated again with the walls' scattering added to the modes' widths. Of the heat in those grains, tunnelling aside, half is carried below 82 cm⁻¹ and nine tenths below 285, and the lowest three branches carry 28%. Tunnelling isn't calculated again for the mean values without four-phonon scattering and with one isotope of each element, but is held at 0.25 W/(m K).", "By the fitted force constants, the lowest optical mode at Γ is 31 cm⁻¹, moving the atoms mostly along b, with 85% of its kinetic energy on Se and 12% on O; and the lowest mode of the waves that double the cell, at q = (1/2, 0, 0), is 29 cm⁻¹, moving the atoms mostly along b, with 45% of its kinetic energy on Ge, 45% on Se and 11% on O. Under 40 cm⁻¹ the fit can be off by tens of cm⁻¹, and can hide a weak instability. A mode can be low because its atoms are heavy, so these shares needn't show which atom is held most loosely.", "At 600 K its phonons are strongly damped. Heat then also shifts their frequencies, which is left out, and can change the value by a third or more. The widths and the four-phonon share may be too high, and the conductivity too low, since the crystal has stiff bonds, with phonons up to 923 cm⁻¹, and where such bonds swing, as in a molecular ion, this method can overstate four-phonon scattering.", "A separate calculation of its harmonic spectrum, by frozen waves, found no imaginary mode at its own wavevectors.", "The remaining notes are on the crystal's structure and ground state.", "The crystal's relaxation moved far from the starting structure."]}, "run_times": {"this_property": ["Drawing of randomly displaced supercells: 2 s on 4 vCPUs (AMD EPYC).", "r²SCAN+rVV10 single point, 34 runs: from 12 s (36 atoms, 4 k-points) to 30 s (60 atoms, 2 k-points) on 4 vCPUs (AMD EPYC), summing to 11 min.", "r²SCAN+rVV10 single point, 88 runs: from 7 s (48 atoms, 4 k-points) to 19 s (60 atoms, 6 k-points) on 16 vCPUs (AMD EPYC), summing to 17 min.", "r²SCAN DFPT permittivity and Born charges with their ground state (12 atoms, 54 k-points, further k-points of its own for the field's response): 37 s on 16 vCPUs (AMD EPYC).", "phono3py and FourPhonon, phonon Boltzmann transport with three-phonon scattering and randomly sampled four-phonon processes, after a fit of force constants to given forces (12 atoms, 693 three-phonon q-points): 6.0 min on 16 vCPUs (Intel Xeon).", "Together these used 7.0 vCPU-hours."]}}